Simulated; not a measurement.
{"formula": "AlAs", "space_group": "F-43m", "property": "a dopant's or impurity's charge states, levels and formation energy", "of": {"defect": "Zr on Al's site"}, "series": ["Guests on Al's site in AlAs (F-43m)", "Zr on Al's site in different crystals"], "results": {"r²SCAN": {"method": {"name": "r²SCAN supercell at one k-point, searched from several starting structures in PBEsol, corrected for its size, and set against HSE06's band edges, with the energies of the states that are stable or nearly so from a larger supercell of 128 atoms", "program": "VASP 6.6.1 for the supercells and the alignment of the band edges, and our DFT code for the host's permittivities, gap in HSE06 and competing phases, with our own scripts for the search, the relaxations and the size correction", "known_error": "As it's run here, against 33 measured levels of 4d and 5d metals on a site (21 in Si or Ge), this method was 0.18 eV off on average, or 14% of the gap (35% at worst), and mostly too high, where guessing mid-gap is 26% off. Any that it didn't find in the gap (5) count as at its edge. That passed our mark. As it's run here, 16 levels of single donors were 0.12 eV from measured ones on average, or 39% of their mean depth. It gave no value for 4 more, which may be the harder ones. The tests of the method as it's run here weren't blind: the calculation, and our rules for which values count, were refined after results on those cases had been seen, though nothing was fitted to them. With earlier builds and no larger supercell, a blind test missed our pass mark on 20 donors, whose depths were 0.15 eV from measured ones on average (75% of the mean depth). Formation energies were checked only for 8 interstitial 3d metals in Si, and were 0.43 eV (16%) from measured ones on average, and mostly too low.", "formation_energies": "They are VASP's, all shifted by under 0.01 eV, which is our DFT code's difference from it on single points at a charge of +1, each with its own elements. That is because VASP's PAW files here are lighter."}, "values": {"host_band_gap_in_HSE06_eV": 2.09, "stable_charges": [1, 0], "further_charges_may_be_stable": true, "transition_levels": [{"charges": "+1/0", "rests_on": "the carrier's orbital in the distorted cell without it, which avoids self-interaction", "above_valence_band_eV": 1.45, "below_conduction_band_eV": 0.64, "kind": "electron localised at the defect"}], "formation_energy_with_fermi_level_at_valence_band_top_eV": {"+1": 1.02, "0": 2.47, "-1": 4.91}, "formation_energy_with_fermi_level_in_mid_gap_eV": 2.07, "growth_for_these_energies": {"favours_the_defect": "most", "chemical_potentials_from_elements_at_0_K_eV": {"Zr": -2.46, "Al": -1.04}, "in_equilibrium_with": ["solid ZrAs from the Materials Project"]}, "unpaired_electrons": {"+1": 0, "0": 1}, "capture_of_a_carrier": {"charge_before": 0, "captures": "hole", "zero_phonon_line_eV": 1.45, "relaxation_energy_eV": 0.12, "mean_phonon_energy_meV": null, "huang_rhys_factor": null, "classical_barrier_to_nonradiative_capture_eV": null, "emission_peak_if_radiative_eV": 1.33, "emission_width_at_300_K_eV": 0.19}}, "bader_charges": {"method": "Bader's partition of r²SCAN's density in our DFT code, on VASP's structures and spins, in units of e. They are usually much smaller than formal charges.", "by_the_cell's_charge": {"+1": {"guest": 1.8, "atom_that_it_replaces": 2.11, "nearest_neighbours": [{"element": "As", "count": 4, "mean_charge": -1.89, "in_the_perfect_crystal": -2.11}]}}}, "second_code": {"method": "Our DFT code repeated the stable states in r²SCAN as single points on VASP's structures and spins, with its own PAW files and its own energies of the elements. It then searched each for a lower electronic state, with the spin free and the atoms held. The structures, the band edges, any change in a larger supercell and any hydrogen-like estimate are taken from the first calculation, so those aren't checked. For a localised carrier only the closed shell at its structure was repeated, since its energy is taken from that.", "levels_above_valence_band": {"(+1/0)": {"VASP_eV": 1.45, "dft_eV": 1.45, "difference_as_percent_of_the_gap": 0.0}}, "formation_energy_from_the_elements_in_mid_gap": {"VASP_eV": 0.64, "dft_eV": 0.64, "difference_as_percent": 0.5}, "search_by_charge": {"+1": "It found no state more than 0.05 eV lower."}}}, "HSE06": {"method": {"name": "HSE06 supercell at one k-point, with the atoms relaxed from where r²SCAN left them after a search in PBEsol, and corrected for its size, with r²SCAN's changes of energy in a larger supercell of 128 atoms", "program": "Our DFT code, after the semilocal runs in VASP 6.6.1, with our own scripts for the search, the relaxations and the size correction", "known_error": "As it's run here, against 33 measured levels of 4d and 5d metals on a site (21 in Si or Ge), this method was 0.12 eV off on average, or 10% of the gap (32% at worst), and mostly too high, where guessing mid-gap is 26% off. Any that it didn't find in the gap (6) count as at its edge. That passed our mark. As it's run here, 19 levels of single donors were 0.10 eV from measured ones on average, or 32% of their mean depth. It gave no value for 1 more, which may be the harder ones. The tests of the method as it's run here weren't blind: the calculation, and our rules for which values count, were refined after results on those cases had been seen, though nothing was fitted to them. With an earlier build of VASP, no larger supercell and the atoms held, a blind test missed our pass mark on 20 donors, whose depths were 0.13 eV from measured ones on average (59% of the mean depth)."}, "values": {"host_band_gap_eV": 2.09, "stable_charges": [1, 0], "further_charges_may_be_stable": true, "transition_levels": [{"charges": "+1/0", "above_valence_band_eV": 1.52, "below_conduction_band_eV": 0.57}], "capture_of_a_carrier": {"charge_before": 0, "captures": "hole", "zero_phonon_line_eV": 1.52, "relaxation_energy_eV": 0.13, "mean_phonon_energy_meV": 43, "huang_rhys_factor": 3.0, "classical_barrier_to_nonradiative_capture_eV": 3.77, "emission_peak_if_radiative_eV": 1.39, "emission_width_at_300_K_eV": 0.21}}}, "DD-RSH-CAM": {"method": {"name": "DD-RSH-CAM supercell at one k-point, with the atoms relaxed from where r²SCAN left them after a search in PBEsol, and corrected for its size, with r²SCAN's changes of energy in a larger supercell of 128 atoms", "program": "Our DFT code, after the semilocal runs in VASP 6.6.1, with our own scripts for the search, the relaxations and the size correction", "known_error": "As it's run here, against 31 measured levels of 4d and 5d metals on a site (21 in Si or Ge), this method was 0.17 eV off on average, or 13% of the gap (32% at worst), and mostly too high, where guessing mid-gap is 25% off. Any that it didn't find in the gap (6) count as at its edge. That passed our mark. It gave no value for 2 more. As it's run here, 20 levels of single donors were 0.15 eV from measured ones on average, or 50% of their mean depth, and mostly too deep. The tests of the method as it's run here weren't blind: the calculation, and our rules for which values count, were refined after results on those cases had been seen, though nothing was fitted to them. With an earlier build of VASP, no larger supercell and the atoms held, a blind test missed our pass mark on 17 donors, whose depths were 0.19 eV from measured ones on average (79% of the mean depth)."}, "values": {"host_band_gap_eV": 2.23, "stable_charges": [1, 0], "further_charges_may_be_stable": true, "transition_levels": [{"charges": "+1/0", "above_valence_band_eV": 1.6, "below_conduction_band_eV": 0.64}], "capture_of_a_carrier": {"charge_before": 0, "captures": "hole", "zero_phonon_line_eV": 1.6, "relaxation_energy_eV": 0.13, "mean_phonon_energy_meV": 43, "huang_rhys_factor": 3.0, "classical_barrier_to_nonradiative_capture_eV": 4.14, "emission_peak_if_radiative_eV": 1.47, "emission_width_at_300_K_eV": 0.21}}}}, "formation_energy_from_the_elements_in_mid_gap": {"about": "The guest comes from its element at 0 K, and any atom that it replaces returns to its own, so no compound limits their chemical potentials. The Fermi level is in the middle of HSE06's gap, and each method has its own lowest charge there. The elements have r²SCAN's structures and magnetic orders in each method, but for weak moments and moves worth under 0.05 eV, and any change that r²SCAN found in a larger supercell is added in each. Unless it's noted otherwise, the r²SCAN and rev-vdW-DF2 values are VASP's, shifted by our DFT code's difference from it on single points in r²SCAN. The HSE06 value comes from the same code and supercells as its levels, with no dispersion forces. The rev-vdW-DF2 value comes from single points in VASP on r²SCAN's structures and spins, at each charge within 0.5 eV of the lowest in r²SCAN. HSE06's and rev-vdW-DF2's formation energies haven't been checked against measurements. HSE06's value rests on elemental Zr, and a hybrid is poorly suited to a metal with partly filled d bands.", "r²SCAN": {"program": "VASP, shifted towards our DFT code", "charge": 1, "energy_eV": 0.64}, "HSE06": {"program": "our DFT code", "charge": 1, "energy_eV": 0.8, "by_charge_with_fermi_level_at_valence_band_top_eV": {"+1": -0.24, "0": 1.28}}, "rev-vdW-DF2": {"program": "VASP, shifted towards our DFT code", "charge": 1, "energy_eV": 0.94}, "agreement": {"on_the_sign": "they agree", "spread_eV": 0.3, "spread_as_percent_of_the_mean_size": 38}}, "explaining_quantities": {"about": "These are for the first supercell, and the charges that came out stable, except those whose energy is only an estimate. Each functional relaxes from the last one's structure, and stops once it's predicted to gain under 8 meV more (16 in r²SCAN, after its first step), so distances may be a few hundredths of an Å off its own minimum, or still the last one's. One k-point can split bonds that should be equal, by as much as 6% for a soft centre in a narrow gap, and so a splitting of that size doesn't show a real distortion. A guest's move off its site may be false too. Orbitals are Kohn–Sham ones at the supercell's one k-point, which misses the band edges, and count from that functional's own valence-band top with no correction for the cell's charge, so they aren't transition levels. The nearest atoms needn't all be bonded.", "host_band_edges_on_r²SCAN's_structure_with_the_mean_potentials_aligned": {"r²SCAN": {"valence_band_top_eV": 0.0, "conduction_band_bottom_eV": 1.81}, "HSE06": {"valence_band_top_eV": -0.24, "conduction_band_bottom_eV": 1.85}}, "host_static_permittivity_in_r²SCAN_principal_values": [10.2, 10.2, 10.2], "r²SCAN": {"moments_and_shares": "within VASP's atomic spheres", "nearest_atoms_of_the_replaced_atom_Å": {"As": [2.46, 2.46, 2.46, 2.46]}, "by_charge": {"+1": {"nearest_atoms_Å": {"As": [2.59, 2.59, 2.61, 2.61]}, "largest_move_of_a_host_atom_Å": 0.2, "the_cell's_moment_μB": 0, "highest_filled_orbital": {"eV": -0.2, "percent_on_the_guest": 2}, "lowest_empty_orbital": {"eV": 1.61, "percent_on_the_guest": 79}}, "0": {"nearest_atoms_Å": {"As": [2.59, 2.59, 2.61, 2.61]}, "guest_off_its_site_Å": 0.1, "largest_move_of_a_host_atom_Å": 0.19, "percent_of_the_trapped_carrier_on_the_guest": 80}}}, "HSE06": {"moments_and_shares": "Hirshfeld's and Voronoi's, in our DFT code", "nearest_atoms_of_the_replaced_atom_Å": {"As": [2.46, 2.46, 2.46, 2.46]}, "by_charge": {"+1": {"nearest_atoms_Å": {"As": [2.56, 2.57, 2.58, 2.59]}, "largest_move_of_a_host_atom_Å": 0.17, "the_cell's_moment_μB": 0, "highest_filled_orbital": {"eV": -0.26, "percent_on_the_guest": 2}, "lowest_empty_orbital": {"eV": 2.05, "percent_on_the_guest": 54}}, "0": {"no_atom_moved_in_this_functional": true, "nearest_atoms_Å": {"As": [2.59, 2.59, 2.61, 2.61]}, "guest_off_its_site_Å": 0.1, "largest_move_of_a_host_atom_Å": 0.19, "the_cell's_moment_μB": 1, "moment_on_the_guest_μB": 0.7, "highest_filled_orbital": {"eV": 1.35, "percent_on_the_guest": 59}, "lowest_empty_orbital": {"eV": 2.43, "percent_on_the_guest": 32}}}}, "DD-RSH-CAM": {"moments_and_shares": "Hirshfeld's and Voronoi's, in our DFT code", "nearest_atoms_of_the_replaced_atom_Å": {"As": [2.46, 2.46, 2.46, 2.46]}, "by_charge": {"+1": {"nearest_atoms_Å": {"As": [2.56, 2.57, 2.58, 2.59]}, "largest_move_of_a_host_atom_Å": 0.18, "the_cell's_moment_μB": 0, "highest_filled_orbital": {"eV": -0.26, "percent_on_the_guest": 2}, "lowest_empty_orbital": {"eV": 2.23, "percent_on_the_guest": 52}}, "0": {"no_atom_moved_in_this_functional": true, "nearest_atoms_Å": {"As": [2.59, 2.59, 2.61, 2.61]}, "guest_off_its_site_Å": 0.1, "largest_move_of_a_host_atom_Å": 0.19, "the_cell's_moment_μB": 1, "moment_on_the_guest_μB": 0.69, "highest_filled_orbital": {"eV": 1.29, "percent_on_the_guest": 59}, "lowest_empty_orbital": {"eV": 2.58, "percent_on_the_guest": 32}}}}}, "structure": {"host": {"relaxed_in": "r²SCAN", "relaxed_by": "our DFT code", "cell": {"a": 5.679}, "sites": [["Al", "4a", 0, 0, 0], ["As", "4c", 0.25, 0.25, 0.25]], "starting_structure": "a measured one from the Crystallography Open Database"}, "defect_in_r²SCAN": {"supercell_vectors_Å": [[-8.518, 0.0, 8.518], [0.0, 8.518, 8.518], [-8.518, 8.518, 0.0]], "the_16_nearest_atoms_from_the_guest_by_charge_Å": {"+1": [["As", 1.52, -1.41, -1.56], ["As", -1.56, -1.41, 1.52], ["As", 1.45, 1.61, 1.45], ["As", -1.47, 1.58, -1.47], ["Al", 2.88, -2.77, 0.0], ["Al", 0.0, -2.78, 2.88], ["Al", -0.04, -2.77, -2.91], ["Al", -2.91, -2.77, -0.04], ["Al", 2.85, 0.1, 2.85], ["Al", -2.88, 0.1, -2.88], ["Al", 2.86, 0.15, -2.9], ["Al", -2.9, 0.15, 2.86], ["Al", -0.05, 2.98, 2.84], ["Al", 2.84, 2.98, -0.05], ["Al", 0.01, 2.97, -2.87], ["Al", -2.87, 2.97, 0.02]], "0": [["As", 1.53, -1.44, -1.51], ["As", -1.54, -1.43, 1.51], ["As", 1.46, 1.6, 1.46], ["As", -1.47, 1.59, -1.46], ["Al", -0.01, -2.78, 2.87], ["Al", 0.0, -2.78, -2.87], ["Al", 2.88, -2.79, 0.0], ["Al", -2.89, -2.79, 0.0], ["Al", 2.84, 0.1, 2.84], ["Al", -2.85, 0.1, -2.85], ["Al", 2.86, 0.1, -2.87], ["Al", -2.87, 0.1, 2.86], ["Al", 2.84, 2.95, -0.01], ["Al", -2.85, 2.94, 0.01], ["Al", 0.0, 2.94, -2.85], ["Al", -0.02, 2.95, 2.85]]}}}, "notes": {"on all the methods": ["Charges from +1 to −3 were calculated, in a supercell of 54 atoms whose images lie 12.0 Å apart. There, at one mean-value k-point, away from Γ, VASP relaxed 34 defect structures with PBEsol, and then, with r²SCAN, the best at each charge that the defect held. A relaxation stops, often at its first step in the second functional, once it is predicted to gain under 4 meV more in the first or 8 meV in the second (16 after its first step), and that gain is counted. One that runs out of steps may have up to 50 meV left. The size correction (after Kumagai and Oba) uses a static permittivity of 10.3. Of the structures in PBEsol, 12 began from random distortions, at charges of +1, 0 and −1. Where PBEsol left other forms near the best there, the lowest few were relaxed in r²SCAN too. Last, one in PBEsol began from the best structure of a nearby charge. That stage found no clearly lower state that is counted.", "Only the nearest neighbours are listed, so longer bonds may be left out.", "Every value leaves out spin–orbit coupling, which in r²SCAN narrows the host's gap by 0.09 eV (5%).", "The host was relaxed with its symmetry kept. On a coarser k-mesh that both codes took, VASP's gap with the supercell's PAW files differs from our DFT code's in HSE06 by +0.011 eV (+0.5%), and in DD-RSH-CAM by +0.055 eV (+2.5%). The conduction-band bottom is set by our DFT code's gap, so depths below it from VASP's cells would change by as much against VASP's own.", "DD-RSH-CAM's share of exact exchange comes from the electronic permittivity in r²SCAN, and wasn't made self-consistent. Fitted to the screening in the random-phase approximation on r²SCAN's bands, its inverse range is 1.19 Å⁻¹.", "The search can still miss a lower structure. In 91 settled defects of a random sample, twelve further random starting structures at each charge that they held lowered the least energy at some Fermi level by over 0.1 eV in 11, in r²SCAN's first supercell. The median of those falls was 0.4 eV (17% of the gap), and the largest 1.9 eV. Counting unstable charges too, 27 of 424 states fell by over 0.1 eV. This record's values include no such further random structures.", "To scale any error here, 0.1 eV is 4.8% of this crystal's gap in HSE06. The tests and other runs of ours that the methods' notes cite mostly used earlier builds of the programs."], "on r²SCAN": ["Aligned by the mean electrostatic potential, HSE06's valence-band top lies 0.24 eV below r²SCAN's, and its conduction-band bottom 0.05 eV above r²SCAN's, whose gap is 1.81 eV with the supercell's settings. Unless it is said below, a deep level stays put while those edges move, so its depth changes by that edge's shift.", "With r²SCAN, VASP also relaxed the states that are stable or nearly so in a larger supercell, of 128 atoms whose images lie 16.1 Å apart, and corrected them likewise. That changed their energies by +0.02 eV at +1, −0.02 eV at 0 and +0.02 eV at 0 with the electron trapped. The results include those changes, while the structures and the relaxation that follows a capture are the first cell's. Any other charge takes the change of the nearest one that was repeated without a trapped carrier. Counting from the valence-band top, the first cell alone gave (+1/0) at 1.45 eV.", "At the level (+1/0) the electron is localised on a single Zr (one with 4 As neighbours). Its energy is taken from the orbital that it fills, in the distorted cell with that orbital empty, since r²SCAN would spread it out, and moves with the conduction-band bottom from r²SCAN to HSE06. It isn't known whether the defect can turn negative, since no starting structure put a second electron into the first one's distortion.", "At a charge of +1, it has 4 As at 2.60 Å, where Al had 4 As at 2.46 Å. At a charge of 0 the defect has the localised electron. 80% of its orbital is on one Zr. The Zr's 4 bonds to As, of 2.60 Å, hardly change.", "At a charge of 0 the defect can capture a hole from the valence-band top, which frees 1.45 eV. The atoms then move, by 0.8 amu^½ Å in mass-weighted distance, and give 0.12 eV to phonons, so the emission peaks at 1.33 eV. Of that relaxation, 0.05 eV is the correction for the cell's size, mostly for the ions' polarisation beyond it. The motion and its forces are only those within the cell. They relax too little within the cell for the phonons' energy to be told from noise, but by a classical estimate the band is 0.19 eV wide at half its height at 300 K. As it came, that energy is 43 meV, for a Huang–Rhys factor of 2.9, which is only for information. The two states' parabolas cross 3.6 eV up, which is the classical barrier to capture without light. Any error in HSE06's gap passes into these energies. This isn't the light of a transition within Zr's own d or f shells, which wasn't calculated. With so little relaxation the barrier can't be told from noise either. In our tests of an earlier version of this method in GaN, emission peaks were 0.15 to 0.9 eV too low, or 4 to 26% of its gap.", "Where Zr has a partly filled d or f shell, its levels are less sure, since r²SCAN misplaces such a shell.", "With the Fermi level at the valence-band top, the formation energy is 7.84 eV at a charge of −2 and 10.95 eV at −3. By these runs those charges are never stable, and in a larger cell the defect may not keep them.", "The chemical potentials rest on energies at 0 K in r²SCAN, by our DFT code, of the elements, the host and any competing phases, each relaxed within its symmetry and searched for lower magnetic states in small cells. Those phases were picked from lists of known and predicted crystals by earlier calculations and learned potentials' estimates, so one may have been missed. Unmeasured cells that seem to be only the host with a little of the guest weren't counted.", "The formation energy depends only on the difference between the two chemical potentials, and other pairs may give the same."], "on HSE06": ["Our DFT code then relaxed the perfect cell and six of the defect's structures in HSE06, on the same lattice. The perfect cell's atoms hardly moved. The valence-band top is the perfect cell's highest level, moved by HSE06's step from its k-point to the true top, and the gap of 2.1 eV is HSE06's by our DFT code.", "At each structure's end our DFT code searched for a lower electronic state, with the net spin free. The atoms were held in that search, so it can miss a state that is lower only once they have moved. For the states that count it found none more than 0.03 eV lower.", "With r²SCAN, VASP also relaxed the states that are stable or nearly so in a larger supercell, of 128 atoms whose images lie 16.1 Å apart, and corrected them likewise. That changed their energies by +0.02 eV at +1 and +0.02 eV at 0. HSE06 wasn't run in that cell, and its energies at those charges are given the same changes. Any other charge takes the change of the nearest one that was repeated without a trapped carrier. Where its own electron is spread and not trapped, that state takes the change of the one without it.", "As the Fermi level rises through the gap, the defect's charge goes from +1 to 0. (+1/0) lies 1.52 eV above the valence-band top and 0.57 eV below the conduction-band bottom. No negative state was found to be stable in the gap (but no starting structure put a second electron into the first one's distortion).", "Counting from the valence-band top, the study from r²SCAN's energies, in the same gap, has (+1/0) at 1.45 eV. That study's energy at a charge of 0 isn't plain r²SCAN's, whose self-interaction tends to spread a carrier. The trapped electron's energy is taken from its orbital, as calculated in the same structure without that carrier.", "At a charge of +1, it has 4 As at 2.57 Å, where Al had 4 As at 2.46 Å. At a charge of 0, with one unpaired electron and 70% of the atoms' spin on one Zr, it has 4 As at 2.59 to 2.61 Å, where Al had 4 As at 2.46 Å.", "The defect's own relaxation in HSE06 gained 0.01 eV at +1, 0.00 eV at 0, 0.01 eV at −1, 0.01 eV at −2 and 0.01 eV at −3. With self-interaction taken out, the study in r²SCAN traps an electron 0.64 eV from the conduction-band bottom, at a charge of 0. Methods can differ by half an eV or more on such a carrier, even on one structure.", "At a charge of 0 the defect can capture a hole from the valence-band top, which frees 1.52 eV. The atoms then move, by 1.0 amu^½ Å in mass-weighted distance, and give 0.13 eV to phonons, so the emission peaks at 1.39 eV. Of that relaxation, 0.05 eV is the correction for the cell's size, mostly for the ions' polarisation beyond it. The motion and its forces are only those within the cell. By the forces that set off that motion, the phonons' mean energy is 43 meV, and so the Huang–Rhys factor is 3.0. That makes the band 0.18 eV wide at half its height in the cold, and 0.21 eV at 300 K. The two states' parabolas cross 3.8 eV up, which is the classical barrier to capture without light. Any error in HSE06's gap passes into these energies. Stiff modes rule the phonons' mean energy, so the Huang–Rhys factor is a lower bound. This isn't the light of a transition within Zr's own d or f shells, which wasn't calculated. This hybrid's light, as it's calculated here, wasn't checked against measurement.", "Where Zr has a partly filled d or f shell, its levels are less sure, since its starting structures and spins come from semilocal functionals, and a hybrid too can misplace such a shell."], "on DD-RSH-CAM": ["Our DFT code then relaxed the perfect cell and six of the defect's structures in DD-RSH-CAM, on the same lattice. The perfect cell's atoms hardly moved. The valence-band top is the perfect cell's highest level, moved by DD-RSH-CAM's step from its k-point to the true top, and the gap of 2.2 eV is DD-RSH-CAM's by our DFT code. DD-RSH-CAM's share of exact exchange falls from 100% at short range to 12% at long range, which is the inverse of the crystal's electronic permittivity, and is half way between at 0.4 Å.", "At each structure's end our DFT code searched for a lower electronic state, with the net spin free. The atoms were held in that search, so it can miss a state that is lower only once they have moved. For the states that count it found none more than 0.03 eV lower.", "With r²SCAN, VASP also relaxed the states that are stable or nearly so in a larger supercell, of 128 atoms whose images lie 16.1 Å apart, and corrected them likewise. That changed their energies by +0.02 eV at +1 and +0.02 eV at 0. DD-RSH-CAM wasn't run in that cell, and its energies at those charges are given the same changes. Any other charge takes the change of the nearest one that was repeated without a trapped carrier. Where its own electron is spread and not trapped, that state takes the change of the one without it.", "As the Fermi level rises through the gap, the defect's charge goes from +1 to 0. (+1/0) lies 1.60 eV above the valence-band top and 0.64 eV below the conduction-band bottom. No negative state was found to be stable in the gap (but no starting structure put a second electron into the first one's distortion).", "Counting from the valence-band top, the study from r²SCAN's energies, in HSE06's gap of 2.1 eV, has (+1/0) at 1.45 eV. That puts (+1/0) 0.64 eV below HSE06's conduction-band bottom. That study's energy at a charge of 0 isn't plain r²SCAN's, whose self-interaction tends to spread a carrier. The trapped electron's energy is taken from its orbital, as calculated in the same structure without that carrier.", "At a charge of +1, it has 4 As at 2.56 to 2.59 Å, where Al had 4 As at 2.46 Å. At a charge of 0, with one unpaired electron and 69% of the atoms' spin on one Zr, it has 4 As at 2.59 to 2.61 Å, where Al had 4 As at 2.46 Å.", "The defect's own relaxation in DD-RSH-CAM gained 0.01 eV at +1, 0.00 eV at 0, 0.01 eV at −1, 0.01 eV at −2 and 0.01 eV at −3. With self-interaction taken out, the study in r²SCAN traps an electron 0.64 eV from the conduction-band bottom, at a charge of 0. Methods can differ by half an eV or more on such a carrier, even on one structure.", "At a charge of 0 the defect can capture a hole from the valence-band top, which frees 1.60 eV. The atoms then move, by 1.0 amu^½ Å in mass-weighted distance, and give 0.13 eV to phonons, so the emission peaks at 1.47 eV. Of that relaxation, 0.05 eV is the correction for the cell's size, mostly for the ions' polarisation beyond it. The motion and its forces are only those within the cell. By the forces that set off that motion, the phonons' mean energy is 43 meV, and so the Huang–Rhys factor is 3.0. That makes the band 0.18 eV wide at half its height in the cold, and 0.21 eV at 300 K. The two states' parabolas cross 4.1 eV up, which is the classical barrier to capture without light. Any error in DD-RSH-CAM's gap passes into these energies. Stiff modes rule the phonons' mean energy, so the Huang–Rhys factor is a lower bound. This isn't the light of a transition within Zr's own d or f shells, which wasn't calculated. This hybrid's light, as it's calculated here, wasn't checked against measurement.", "Where Zr has a partly filled d or f shell, its levels are less sure, since its starting structures and spins come from semilocal functionals, and a hybrid too can misplace such a shell."]}, "run_times": ["HSE06 single point, with a search for lower states, in our DFT code, 2 runs (54 atoms): 57 to 133 s each on 8 vCPUs (AMD EPYC).", "HSE06 relaxation, with a search for lower states, in our DFT code, 7 runs (54 atoms): 56 to 1,479 s each on 8 vCPUs (AMD EPYC, Intel Xeon).", "HSE06 band edges of the host in our DFT code (2 atoms): 4 s on 16 vCPUs (AMD EPYC).", "DD-RSH-CAM single point, with a search for lower states, in our DFT code, 2 runs (54 atoms): 70 to 137 s each on 8 vCPUs (AMD EPYC).", "DD-RSH-CAM relaxation, with a search for lower states, in our DFT code, 7 runs (54 atoms): 70 to 2,416 s each on 8 vCPUs (AMD EPYC, Intel Xeon).", "DD-RSH-CAM band edges of the host in our DFT code (2 atoms): 8 s on 16 vCPUs (AMD EPYC).", "HSE06 single point of a reference in our DFT code, 2 runs (1 to 2 atoms): 11 to 18 s each on 8 vCPUs (AMD EPYC).", "r²SCAN single point, with a search for lower states, in our DFT code, 3 runs (54 atoms): 31 to 46 s each on 8 vCPUs (AMD EPYC).", "r²SCAN single point of a reference in our DFT code, 2 runs (1 to 2 atoms): 2 to 11 s each on 8 vCPUs (AMD EPYC, Intel Xeon)."]}